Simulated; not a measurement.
{"formula": "BaAu2BiAs", "space_group": "P2_1/m", "property": "Bader charges", "method": {"name": "r²SCAN+rVV10, with Bader's analysis of the density", "program": "our DFT code", "known_error": "In our tests on over 100 crystals, our DFT code's and VASP's mean charges of an element differed by 0.01 e in the median, and by about 0.3 e at most, in perchlorates, where our DFT code's match a calculation with all the electrons."}, "notes": ["Sites are numbered by element in the order of the structure's list, and are given only where an element's atoms differ by 0.05 e or more.", "A Bader charge is not an oxidation state: in a salt it's usually smaller, and in an alloy it also counts how the atoms share the space.", "Our own script averages the atoms' charges, and gives any maximum of the density on a bond between two like atoms of a non-metal or metalloid to those atoms.", "Electrons between the atoms, as in an electride, count as an atom's unless the density has a maximum there.", "The values leave out spin–orbit coupling."], "structure": {"cell": {"a": 4.871, "b": 4.638, "c": 11.316, "beta": 89.91}, "sites": [["Ba", "2e", 0.2393, 0.25, 0.2748], ["Au", "2e", 0.2705, 0.25, 0.8365], ["Au", "2e", 0.6883, 0.25, 0.4845], ["Bi", "2e", 0.7529, 0.25, -0.0006], ["As", "2e", 0.1946, 0.25, 0.6162]], "relaxed_in": "r²SCAN+rVV10", "starting_structure": "a calculated one from the Open Quantum Materials Database"}, "values": {"mean_charges_e": {"Ba": 1.36, "Au": -0.56, "Bi": 0.03, "As": -0.27}, "charges_of_unlike_sites_e": {"Au1": -0.74, "Au2": -0.39}, "mean_basin_volumes_Å3": {"Ba": 26.2, "Au": 25.3, "Bi": 29.3, "As": 21.7}}, "ground_state": {"method": "r²SCAN+rVV10", "program": "our DFT code", "energy_above_hull_meV_per_atom": 38, "magnetic_order": "none"}, "run_times": {"this_property": ["Our DFT code, r²SCAN+rVV10 single point with Bader charges (10 atoms, 336 k-points): 20 s on 16 vCPUs (AMD EPYC)."]}}